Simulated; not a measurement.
{"formula": "Ta8CN7", "space_group": "Fm-3m", "property": "thermal expansion", "method": {"name": "harmonic phonons by finite displacements in r²SCAN", "program": "Our DFT code for the forces and phonopy 4.13 for the interpolation, with our own scripts for the force constants and sums", "known_error": "In our tests of r²SCAN, 11 of 136 crystals with a measured structure had an imaginary mode, and in 7 crystals whose lowest mode was at 20i to 73i cm⁻¹, VASP's lay within 9 cm⁻¹ of it."}, "notes": ["The electrons are smeared by 0.15 eV, which weakens any anomaly that comes from the Fermi surface.", "In a metal an imaginary mode can depend on the functional: in our test on a compound without moments, one of about 70i cm⁻¹ in r²SCAN was a real 75 in PBEsol.", "The k-points can move a metal's low modes far: in our tests a denser mesh raised one by half in one metal, and made a large imaginary one real in another.", "The values leave out spin–orbit coupling."], "caution": "Some of these results are doubtful; see the notes after them.", "values": {"mean_linear_expansion_at_300_K_1e-6_per_K": null}, "structure": {"cell": {"a": 8.817}, "sites": [["Ta", "8c", 0.25, 0.25, 0.25], ["Ta", "24e", 0.2426, 0, 0], ["C", "4a", 0, 0, 0], ["N", "4b", 0.5, 0.5, 0.5], ["N", "24d", 0, 0.25, 0.25]], "relaxed_in": "r²SCAN", "starting_structure": "an ordered model of a disordered alloy, made by putting other elements into a structure from the Materials Project or the Crystallography Open Database and relaxing it with the learned potential PET-OMat"}, "ground_state": {"method": "r²SCAN", "program": "our DFT code", "energy_above_hull_meV_per_atom": 325, "magnetic_order": "none"}, "notes_on_the_results": {"notes": ["No expansion was calculated, since the quasi-harmonic approximation needs every phonon to be real.", "The imaginary modes weren't calculated again with more k-points, although too few can make one where the bands are steep.", "There are imaginary modes at 3 of the 3 wavevectors that were calculated. The lowest calculated mode is 212i cm⁻¹ at Γ. It has 79% of its kinetic energy on Ta and 20% on N. N moves furthest. So the crystal, as calculated, would distort at 0 K, unless zero-point motion prevents it. Heat can make such a structure stable, which harmonic phonons can't show."]}, "run_times": {"this_property": ["Our DFT code, r²SCAN single point (16 atoms, 6×6×6 k-mesh): 9 s on 4 vCPUs (AMD EPYC).", "Our DFT code, r²SCAN single point, 17 runs: from 16 s (16 atoms, 6×6×6 k-mesh) to 37 s (32 atoms, 108 k-points) on 16 vCPUs, summing to 7.8 min.", "phonopy, phonon spectrum and thermal properties from given force constants (16 atoms): 3 s on 4 vCPUs (AMD EPYC).", "phonopy, phonon density of states from given force constants (16 atoms): 2 s on 4 vCPUs (AMD EPYC).", "Together these used 2.1 vCPU-hours."]}}